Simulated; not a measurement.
{"formula": "Li4NpO5", "space_group": "I4/m", "property": "surface energy and band edges", "of": {"face": "(0 0 1)", "termination": "Li4NpO5, with Li4NpO5 at 2.21 Å beneath it as cut"}, "method": {"name": "r²SCAN on a slab, with HSE06 for the band edges that are marked so", "program": "dft", "known_error": "Magnets with a gap are untested, and on ten faces of other crystals ionisation energies were on average 0.8 eV too low in r²SCAN and 0.4 eV off in HSE06, and up to 1.7 and 1.1 too low."}, "notes": ["The slab was started in the crystal's magnetic order, and no other was tried at the face.", "Its f electrons can settle in other orbitals than the crystal's, which isn't checked directly. In our tests that moved a metal's surface energy by about 0.1 J/m², and made an oxide's far too high.", "The band edges are the crystal's own, and leave out the face's states in the gap.", "The moments are sizes, for each element's outermost atoms, however deep those lie. Each is within a sphere whose radius is about 0.4 of its atom's shortest bond, so a change in that bond at the face changes the value by that alone.", "The cut breaks 18.1 Li–O (2.21 Å) and 4.5 Np–O (2.21 Å) bonds per nm², for the two new faces together.", "The slab's atoms weren't shaken in DFT, so any distortion that orders the orbitals at the face may have been missed. In our tests with a U on six faces whose ions have a choice of orbitals, shaking lowered two surface energies, by 12 and 23%.", "The slab is bare and stoichiometric. A learned potential (PET-OMat) chose its cut and starting positions, from which r²SCAN relaxed it, with its middle held. A reconstruction may have been missed.", "The remaining notes are on the crystal's structure and ground state.", "A partly filled 5f shell has several states in r²SCAN, and a calculation can end in one that is up to 0.1 eV per atom above the lowest, with another gap and another ranking of the magnetic orders.", "The ground state's moments on neptunium are the spins alone, without the orbital moments that spin–orbit coupling brings. The real moments on neptunium, and their order, may be quite different, or they may vanish.", "r²SCAN puts the filled 5f levels of neptunium too high and the empty ones too low, so the real gap may be much wider than r²SCAN's, as it was by 1.5 to 2 eV in our tests of three dioxides.", "With spin–orbit coupling a gap in r²SCAN is usually too narrow, so it needn't be nearer the real one than the gap without.", "r²SCAN can choose the wrong magnetic order, or give one to a crystal that really has none."], "structure": {"cell": {"a": 6.654, "c": 4.416}, "sites": [["Li", "8h", 0.1886, 0.4153, 0], ["Np", "2a", 0, 0, 0], ["O", "2b", 0, 0, 0.5], ["O", "8h", 0.0871, 0.7132, 0]], "relaxed_in": "r²SCAN", "starting_structure": "a calculated one from the Materials Project", "slab": {"atoms": 200, "thickness_A": 22.1, "surface_cell": {"a": 9.41, "b": 9.41, "gamma": 90.0}}}, "values": {"surface_energy_J_per_m2": 0.65, "ionisation_energy_eV": 4.45, "electron_affinity_eV": 2.42, "ionisation_energy_hse06_eV": 5.93, "electron_affinity_hse06_eV": 1.84, "gap_at_face_eV": 1.5, "filled_surface_states_above_valence_top_eV": 0.16, "empty_surface_states_below_conduction_bottom_eV": 0.37, "tensile_surface_stress_averaged_over_directions_N_per_m": 1.1, "outer_atoms_move_out_from_slab_middle_A": {"O": {"least": -0.17, "greatest": 0.01}, "Np": 0.04, "Li": -0.16}, "moment_within_spheres_of_topmost_atoms_μB": {"Np": 0.93}, "their_moment_within_spheres_in_the_crystal_μB": {"Np": 0.97}}, "ground_state": {"method": "r²SCAN", "program": "dft", "energy_above_hull_meV_per_atom": 0, "magnetic_order": "antiferromagnetic"}, "notes_on_the_results": {"notes": ["The values leave out spin–orbit coupling, which takes the crystal's gap from 2.03 to 1.66 eV, and can move both band edges."]}, "run_times": {"this_property": ["The learned potential PET-OMat, first guess at the structure, which DFT may not use (40 atoms): 10 s on 4 vCPUs (AMD EPYC).", "The learned potential PET-OMat, screening and relaxations of candidate slabs, 6 runs: from 7 s (at most 96 atoms) to 9.0 min (at most 200 atoms, 8 faces) on 16 vCPUs (AMD EPYC), summing to 16 min.", "r²SCAN relaxation in a fixed cell, 6 runs (spin-polarised, cell with vacuum): from 16 min (120 atoms, 4 k-points, 5 steps) to 4.7 h (200 atoms, 6 k-points, 8 steps) on 16 vCPUs (Intel Xeon), summing to 6.8 h.", "r²SCAN single point, 13 runs (spin-polarised): from 22 s (40 atoms, 54 k-points) to 2.3 h (200 atoms, 6 k-points, cell with vacuum) on 16 vCPUs, summing to 4.1 h.", "r²SCAN single point with band energies, 4 runs (spin-polarised): from 19 s (40 atoms, 3×3×3 k-mesh, bands at 1 k-point) to 1.9 h (200 atoms, 6 k-points, bands at 17 k-points, cell with vacuum) on 16 vCPUs, summing to 3.0 h.", "HSE06 single point with band energies, 2 runs (40 atoms, 3×3×3 k-mesh, bands at 1 k-point, spin-polarised): 4.6 to 4.8 min each on 16 vCPUs (Intel Xeon).", "PBEsol+U single point, 2 runs (40 atoms, 2×2×2 k-mesh, spin-polarised): 7 to 9 s each on 4 vCPUs (AMD EPYC).", "PBEsol+U search for the lowest filling of the orbitals (40 atoms, 2×2×2 k-mesh, spin-polarised, light settings): 12 s on 4 vCPUs (AMD EPYC).", "HSE06 single point, 3 runs (120 atoms, spin-polarised, cell with vacuum): from 78 min (2 k-points) to 4.9 h (4 k-points) on 32 vCPUs (Intel Xeon), summing to 10 h.", "Together these used 560 vCPU-hours.", "These runs were for 3 cuts of its faces together."]}}